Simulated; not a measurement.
{"formula": "Mo2Co3Ir3", "space_group": "P-6m2", "property": "magnetic ground state among collinear orders", "method": {"name": "r²SCAN", "program": "dft", "known_error": "On metals of V to Ni other than oxides and halides in our tests, it told rightly whether a magnet has a net moment or is an antiferromagnet in 82 of 96, made strong magnets' net moments 14% too large on average, and gave moments to 13 of 22 that have no magnetic order. Its competing phases and elements may have used any of our builds. Put on one zero, their energies agreed within 0.13 meV per atom in nine of ten, but about one magnetic run in fifty ended in another state."}, "notes": ["The moments are spins alone, and a site's is that within a sphere whose radius is about 0.4 of its atom's shortest bond.", "A label such as Mo1 counts that element's sites, in the structure's order.", "The values with spin–orbit coupling rest on a further run, with no atom moved and the spins started along c. All the others leave it out.", "The polarisation is averaged over about 0.1 eV.", "Moments that are too large can reverse the polarisation's sign, as they do in iron.", "r²SCAN puts the magnetic metals Cr, Fe and Co too low in energy beside many of their compounds, so one that has been made can seem unstable, most of all where that element is among its competing phases.", "In our tests r²SCAN made most magnetic metals' net moments too large, a few by over half. A weak moment can be several times too large, and even a large one may not be real."], "caution": "Some of these results are doubtful; see the notes after them.", "values": {"magnetic_order": "ferromagnetic", "kind_of_order_is_decided_in_this_method": true, "net_moment_μB_per_formula_unit": 3.65, "magnetisation_T": 0.4, "site_moments_μB": {"Mo1": -0.26, "Mo2": -0.22, "Co": 1.51, "Ir": 0.03}, "spin_polarisation_at_fermi_level_percent": 4, "with_spin_orbit": {"sizes_of_spin_moments_μB": {"Mo": 0.23, "Co": 1.51}, "net_spin_moment_μB_per_formula_unit": 3.68}, "without_it_on_the_same_k_points": {"sizes_of_spin_moments_μB": {"Mo": 0.24, "Co": 1.51}, "net_spin_moment_μB_per_formula_unit": 3.67}, "list_of_orders": [{"order": "parallel spins", "energy_meV_per_magnetic_atom": 0}, {"order": "spins opposed in none of the Co–Co pairs at 2.67 Å, 2/3 at 2.70 Å and none at 4.25 Å", "energy_meV_per_magnetic_atom": 8.0}, {"order": "spins opposed in none of the Co–Co pairs at 2.67 Å, none at 2.70 Å and all at 4.25 Å", "energy_meV_per_magnetic_atom": 17.5}, {"order": "spins opposed in 2/3 of the Co–Co pairs at 2.67 Å, none at 2.70 Å and none at 4.25 Å", "energy_meV_per_magnetic_atom": 21}]}, "structure": {"cell": {"a": 5.366, "c": 4.252}, "sites": [["Mo", "1a", 0, 0, 0], ["Mo", "1d", "1/3", "2/3", 0.5], ["Co", "3j", 0.499, 0.501, 0], ["Ir", "3k", 0.8305, 0.1695, 0.5]], "relaxed_in": "r²SCAN", "starting_structure": "a calculated one from the Open Quantum Materials Database"}, "ground_state": {"method": "r²SCAN", "program": "dft", "energy_above_hull_meV_per_atom": 73}, "notes_on_the_results": {"notes": ["By their coarse meshes of k-points, the list's energies can be several meV off.", "The opposed moments on Mo are too small to count in the order's name, and over 0.5 μB they would make it ferrimagnetic.", "This is the lowest state found from ten collinear starts. The list's distances and energies, per Co, are from rougher runs with fewer k-points, on the structure relaxed from parallel spins. With the two compared states relaxed and with the full k-points, the best other state lies 4.6 meV per Co higher. The list leaves out further states, from +42 up."]}}